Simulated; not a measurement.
{"title": "HCl replacing Br on (*O)₃SiBr, on α-cristobalite SiO₂(101) with 4.9 single silanols per nm²", "sort": "exchange of an end group", "process": "chemical etching, by neutral molecules or atoms in a vacuum, with no ions, light or solvent", "equation": "(*O)₃SiBr + HCl(g) → (*O)₃SiCl + HBr(g)", "notation": "A star marks an atom that is bound to the rest of the solid, a dot a dangling bond, and (g) one molecule or atom in the gas.", "surface": "α-cristobalite SiO₂(101) with 4.9 single silanols per nm². On the reacting Si atom, Br took the place of OH.", "molecules": ["HCl, hydrogen chloride"], "series": [{"series": "A molecule breaks one of a surface atom's bonds (the proton's relay: none; the surface: α-cristobalite SiO₂(101) with 4.9 single silanols per nm²; the site: 1; the bond: to Br; the atom's end groups: Br; the atom's bonds to the solid: 3)", "what_changes": "the etchant", "here": "HCl"}, {"series": "A molecule breaks one of a surface atom's bonds (the etchant: HCl; the proton's relay: none; the surface: α-cristobalite SiO₂(101) with 4.9 single silanols per nm²; the site: 1; the atom's bonds to the solid: 3; the kind of bond: an end group's)", "what_changes": "the atom's end groups", "here": "Br, bond to Br"}, {"series": "A molecule breaks one of a surface atom's bonds (the etchant: HCl; the proton's relay: none; the atom's end groups: Br; the atom's bonds to the solid: 3; the kind of bond: an end group's)", "what_changes": "the surface and its site", "here": "α-cristobalite SiO₂(101) with 4.9 single silanols per nm²; site 1; (*O)₃SiBr; bond to Br"}], "method": {"slab": "The slab was cut from the bulk crystal, with two sheets of tetrahedra. Its lowest layers are held at the bulk's places, and their cut bonds are capped with H. Its top was annealed with the learned potential PET-MAD-S 1.6, and r²SCAN+rVV10 then chose among several forms. For this record DFT relaxed all but the 40 held atoms of the slab's 111 (Si₃₂H₁₅O₆₃Br), in a periodic cell of 12.86 by 12.86 Å at 99° (1.63 nm²) that is 22.5 Å high. The cell's sides and the held atoms' places were set beforehand, with our DFT code, another plane-wave PAW code.", "dft": "Plane-wave PAW DFT in VASP 6.6.1, with a cutoff of 500 eV, the Γ point alone, Gaussian smearing of 0.01 eV and a dipole correction. Each gas is one molecule in a box, at the same cutoff. The PAW datasets are VASP's Br_GW, Cl_h, H_GW, O_GW_new and Si, whose projectors are applied in real space on slabs. Structures were converged on r²SCAN+rVV10's own forces, to 0.03 eV/Å unless a doubt says otherwise, by our optimiser, in which a learned potential only chooses the next point. Each energy is then a single point from a fresh start, with its total moment held at a whole number. Where a closed shell on a slab had orbitals that polarise easily, or a narrow gap, a start with opposed moments was tried too, and a triplet if that won, if the gap was narrow or, in r²SCAN+rVV10, if one atom had filled and empty levels close together. A molecule with a small gap was tried at other total moments. Other methods began from r²SCAN+rVV10's moments, and on a slab kept an open shell's total. The lowest state is given, and that search can miss a lower one. The values in HSE06-D3(BJ), rev-vdW-DF2 and RPBE are such single points on r²SCAN+rVV10's structures, and not those methods' own minima or saddles. RPBE has no dispersion term, so can put a state that dispersion binds, as it does a large adsorbed molecule, far too high. Short launches in RPBE start each run, seed its spins, and print the charges of r²SCAN+rVV10's orbitals, which they then hold still. Their energies and forces, of which VASP can warn, aren't used. HSE06's exact exchange is on VASP's coarser grid (PRECFOCK = Fast), which by an estimate puts about 1% of such cases off by 0.02 to 0.05 eV, or over 10% of a small value.", "search": "Paths were searched with the potential PET-MAD (PET-MAD-S 1.6, learned from r²SCAN without spin), with D3(BJ) added. From 1 choice of reacting atoms it relaxed 157 poses with the bonds half made, tried to climb from 8 of them to saddles, and drove the bonds from 16 other starts, and found 24 paths, repeats included. 3 of the lowest paths were then tried in DFT. The record gives one that runs downhill from the gas if there is one, and otherwise the lowest, preferring those without side reactions. Each saddle has a negative curvature in DFT, and was followed down on both sides. A lower path, or another reaction altogether, may exist. Any barrier between the gas and the path's start wasn't searched for in DFT. Beside those counts, a second search from 24 new starts, with another learned potential, offered DFT two further paths. The path that is given came from it. The lowest product was also sought by a second search, from new starts.", "clusters": "A value “on a cluster” is the slab's in HSE06-D3(BJ), plus the named method's less HSE06-D3(BJ)'s on H4BrClO3Si, which is cut from each structure around the reacting atoms, with H on its 3 cut bonds. A gas is its own cluster. Those runs are PySCF's, all-electron and scalar-relativistic (X2C), with density fitting and no counterpoise correction. The functionals are in x2c-TZVPPall with added diffuse functions, and the VV10 and rVV10 terms are evaluated on densities that were converged without them. CCSD(T) is on restricted Hartree–Fock orbitals in x2c-TZVPPall, with a frozen core, and without the empty natural orbitals that MP2 and HSE06 hardly fill. MP2 adds those orbitals and the step to x2c-QZVPPall with diffuse functions, without extrapolating. Whatever the cluster leaves out, such as most of a molecule's binding by dispersion, stays the hybrid's. As a test of the cut, the change from r²SCAN+rVV10 to HSE06-D3(BJ) in the barrier differs by 0.01 eV between cluster and slab, or 1% of that value. In six steps of deposition, ωB97M-V's values on a cluster lay a mean 0.07 eV (6%) from its values on the whole slab in our DFT code, mostly binding more, and 0.19 eV (25%) for one adsorption.", "zero_point_terms": "They are harmonic, from the vibrations of 7 atoms at and around the reacting bonds, with all the others held. DFT's are from central differences of 0.03 Å, which soften the turning of an X–H, so that a free H₂'s or HF's reads up to about 200i cm⁻¹. "}, "known_errors": ["Where 17 saddles from the same search were set against experiments, mostly for small molecules on silicon and metals, r²SCAN+rVV10's energy from the gas was off by 0.38 eV on average (70% of their mean size), and too low in 16. Against seven measured activation energies of eliminations from silanes, halodisilanes and germanes in the gas, r²SCAN+rVV10 with zero-point terms was off by 0.18 eV on average (8%), and missed our mark on the changes between like reactions (0.28 eV off, or about 100% of their mean size). On those molecules ωB97M-V (7%) and CCSD(T) (5%) met our marks. The highest step of one atom's removal didn't predict the measured activation energies of eight whole etches of Si and SiO₂, and missed our mark. Three of those, all by halogens or their atoms, had a stage for which no path to a stable product was found, and the other five were off by 0.8 eV on average (about 80%). These checks, and any counts of repeated searches, are from calculations in our DFT code, another code. The quickest 26 of 28 steps that were searched afresh in both codes had the same sort of outcome, though in one a search found only a part of the path. Their r²SCAN+rVV10 barriers and other energies differed by a mean 0.018 eV (under 2%), and by at most 0.05 eV but for two reaction energies (0.13 and 0.28 eV), whose searches probably found different products. The other 2 weren't compared.", "In a random 44 steps with a whole barrier, a harder search from another seed moved that by a mean 0.04 eV (3%), and lowered no highest saddle by over 0.05 eV, but in two it found only a barrier 0.3 or 0.5 eV (5 or 48%) higher. Of eight with a partial or stray path, it lowered one by 1.05 eV (75% of those barriers' mean). Of 11 with no barrier, it gave a saddle in one. ", "Energies are electronic ones, extrapolated to no smearing, with no zero-point, thermal or entropy terms and no spin–orbit coupling. They hold for this slab and coverage, and the slab's size wasn't varied for this case."], "reacting_bonds": {"mechanism_searched": "The reacting Si atom gains Cl, and the Br atom from which it parts gains H.", "site_and_mechanism": "directly", "bonds_to_form": ["Si81–Cl112", "Br111–H113"], "bonds_to_break": ["Cl112–H113", "Si81–Br111"]}, "outcome": "One saddle was found on the path.", "values": [{"quantity": "barrier", "definition": "The energy of the saddle less that of the adsorbed complex. The path itself starts 0.22 eV above the latter, and no barrier between those two was calculated.", "eV": {"r²SCAN+rVV10": 1.98, "CCSD(T) on a cluster": 2.37, "HSE06-D3(BJ)": 2.07, "rev-vdW-DF2": 1.85, "RPBE": 1.99, "ωB97M-V on a cluster": 2.25}, "agreement": "The slab's 3 methods with dispersion span 0.22 eV, or 11% of r²SCAN+rVV10's value.", "zero_point_term_to_add_eV": {"r²SCAN+rVV10": -0.08}}, {"quantity": "saddle's energy from the gas", "definition": "The energy of the saddle less that of the reactants apart. It's negative where the saddle lies below the gas's level.", "eV": {"r²SCAN+rVV10": 1.52, "CCSD(T) on a cluster": 1.91, "HSE06-D3(BJ)": 1.6, "rev-vdW-DF2": 1.43, "RPBE": 1.86, "ωB97M-V on a cluster": 1.79}, "agreement": "The slab's 3 methods with dispersion agree on the sign, and span 0.17 eV, or 11% of r²SCAN+rVV10's value. RPBE, without dispersion, has the same sign as r²SCAN+rVV10.", "zero_point_term_to_add_eV": {"r²SCAN+rVV10": -0.03}}, {"quantity": "reverse barrier", "definition": "The energy of the saddle less that of the path's end.", "eV": {"r²SCAN+rVV10": 1.88, "CCSD(T) on a cluster": 2.25, "HSE06-D3(BJ)": 1.95, "rev-vdW-DF2": 1.75, "RPBE": 1.96, "ωB97M-V on a cluster": 2.14}, "agreement": "The slab's 3 methods with dispersion span 0.20 eV, or 11% of r²SCAN+rVV10's value.", "zero_point_term_to_add_eV": {"r²SCAN+rVV10": -0.07}}, {"quantity": "adsorption energy", "definition": "The energy of the adsorbed complex less that of the reactants apart. It's negative where the gas binds, before it reacts. Only places near the reacting sites were searched.", "eV": {"r²SCAN+rVV10": -0.46, "CCSD(T) on a cluster": -0.46, "HSE06-D3(BJ)": -0.47, "rev-vdW-DF2": -0.42, "RPBE": -0.13, "ωB97M-V on a cluster": -0.46}, "agreement": "The slab's 3 methods with dispersion agree on the sign, and span 0.05 eV, or 11% of r²SCAN+rVV10's value. RPBE, without dispersion, has the same sign as r²SCAN+rVV10.", "zero_point_term_to_add_eV": {"r²SCAN+rVV10": 0.06}}, {"quantity": "reaction energy", "definition": "The energy of the products apart less that of the reactants apart. It's negative where the step releases energy. The surface after was relaxed from this path's end, and may not be in its lowest form.", "eV": {"r²SCAN+rVV10": -0.06, "CCSD(T) on a cluster": -0.03, "HSE06-D3(BJ)": -0.01, "rev-vdW-DF2": -0.04, "RPBE": -0.08, "ωB97M-V on a cluster": -0.03}, "agreement": "The slab's 3 methods with dispersion agree on the sign, and span 0.05 eV. RPBE, without dispersion, has the same sign as r²SCAN+rVV10.", "zero_point_term_to_add_eV": {"r²SCAN+rVV10": 0.0}}, {"quantity": "reaction energy before anything leaves", "definition": "The energy of the path's end less that of the reactants apart.", "eV": {"r²SCAN+rVV10": -0.36, "CCSD(T) on a cluster": -0.34, "HSE06-D3(BJ)": -0.34, "rev-vdW-DF2": -0.32, "RPBE": -0.1, "ωB97M-V on a cluster": -0.35}, "agreement": "The slab's 3 methods with dispersion agree on the sign, and span 0.04 eV, or 11% of r²SCAN+rVV10's value. RPBE, without dispersion, has the same sign as r²SCAN+rVV10.", "zero_point_term_to_add_eV": {"r²SCAN+rVV10": 0.04}}, {"quantity": "desorption energy of what leaves", "definition": "The energy of the products apart less that of the path's end. It includes the surface's relaxation afterwards, and no barrier to it was searched for.", "eV": {"r²SCAN+rVV10": 0.3, "CCSD(T) on a cluster": 0.31, "HSE06-D3(BJ)": 0.33, "rev-vdW-DF2": 0.28, "RPBE": 0.03, "ωB97M-V on a cluster": 0.32}, "agreement": "The slab's 3 methods with dispersion agree on the sign, and span 0.05 eV, or 17% of r²SCAN+rVV10's value.", "zero_point_term_to_add_eV": {"r²SCAN+rVV10": -0.05}}], "rate_constants": {"about": "log₁₀ of rates in s⁻¹ over one saddle at one site, by harmonic transition-state theory. Each takes its method's energies, and r²SCAN+rVV10's quantum vibrations of the atoms that the zero-point terms cover, with those under 50 cm⁻¹ raised to that. The spread is that of the methods with dispersion. It isn't the whole error, since tunnelling, other paths, anharmonic motion and the other atoms' entropy are left out. None is given where a barrier is too low for the theory, or from a molecule that the method binds by under 3kT. They haven't been checked against measurements, and aren't rates of growth or etching.", "tables": [{"of": "From the gas over the saddle. It's for a free site and an ideal gas at 1 Torr, and holds while adsorbed molecules mostly desorb again. None is given where they would mostly fill the site.", "rates": [{"celsius": 25, "log10_per_second": {"r²SCAN+rVV10": -22.7, "CCSD(T) on a cluster": -29.5, "HSE06-D3(BJ)": -24.3, "rev-vdW-DF2": -21.3, "RPBE": -28.6, "ωB97M-V on a cluster": -27.3}, "spread_in_decades": 8.2}, {"celsius": 250, "log10_per_second": {"r²SCAN+rVV10": -12.0, "CCSD(T) on a cluster": -15.8, "HSE06-D3(BJ)": -12.8, "rev-vdW-DF2": -11.1, "RPBE": -15.3, "ωB97M-V on a cluster": -14.6}, "spread_in_decades": 4.7}, {"celsius": 600, "log10_per_second": {"r²SCAN+rVV10": -6.1, "CCSD(T) on a cluster": -8.4, "HSE06-D3(BJ)": -6.6, "rev-vdW-DF2": -5.6, "RPBE": -8.1, "ωB97M-V on a cluster": -7.7}, "spread_in_decades": 2.8}]}, {"of": "From the adsorbed complex over the saddle. The molecule can desorb instead, so this doesn't rank gases by how readily they react.", "rates": [{"celsius": 25, "log10_per_second": {"r²SCAN+rVV10": -19.9, "CCSD(T) on a cluster": -26.6, "HSE06-D3(BJ)": -21.5, "rev-vdW-DF2": -17.7, "RPBE": null, "ωB97M-V on a cluster": -24.5}, "spread_in_decades": 8.9}, {"celsius": 250, "log10_per_second": {"r²SCAN+rVV10": -6.0, "CCSD(T) on a cluster": -9.8, "HSE06-D3(BJ)": -7.0, "rev-vdW-DF2": -4.8, "RPBE": null, "ωB97M-V on a cluster": -8.6}, "spread_in_decades": 5.0}, {"celsius": 600, "log10_per_second": {"r²SCAN+rVV10": 1.4, "CCSD(T) on a cluster": -0.9, "HSE06-D3(BJ)": 0.8, "rev-vdW-DF2": 2.1, "RPBE": null, "ωB97M-V on a cluster": -0.2}, "spread_in_decades": 3.0}]}, {"of": "Backwards from the path's end over the saddle. The molecule can desorb instead, so this doesn't rank gases by how readily they react.", "rates": [{"celsius": 25, "log10_per_second": {"r²SCAN+rVV10": -18.5, "CCSD(T) on a cluster": -24.8, "HSE06-D3(BJ)": -19.7, "rev-vdW-DF2": -16.4, "RPBE": null, "ωB97M-V on a cluster": -22.8}, "spread_in_decades": 8.4}, {"celsius": 250, "log10_per_second": {"r²SCAN+rVV10": -5.3, "CCSD(T) on a cluster": -8.9, "HSE06-D3(BJ)": -6.0, "rev-vdW-DF2": -4.1, "RPBE": null, "ωB97M-V on a cluster": -7.8}, "spread_in_decades": 4.8}, {"celsius": 600, "log10_per_second": {"r²SCAN+rVV10": 1.8, "CCSD(T) on a cluster": -0.4, "HSE06-D3(BJ)": 1.4, "rev-vdW-DF2": 2.5, "RPBE": null, "ωB97M-V on a cluster": 0.3}, "spread_in_decades": 2.9}]}]}, "notes": ["A separate search over sites and conformers found no product of this equation alone that lies more than 0.05 eV below this path's."], "states": {"about": "All of these are r²SCAN+rVV10's, unless a key names another method. An atom's number is its place in the cell, and a bonded neighbour is any atom within about 1.3 times the sum of the covalent radii, which at a saddle can be a mere contact. Energies count from the surface before the step, with any arriving gas far away. An imaginary wavenumber is from DFT's curvature along a direction that the optimiser's model gave, so its size is roughly a lower limit. Stiff vibrations are the harmonic ones above 1300 cm⁻¹, of the atoms around the reacting bonds alone. A slab's gap and edges are those of the whole thin slab at its k-points, surface states and underside included, so they aren't the material's own. Where a molecule has no bound empty level, its LUMO is a state of its box. The dipole is the whole cell's, and is positive where its positive end is on top. Bader's charges are from VASP's smooth valence density, in basins that critic2 found, and in tests lay up to 0.23 e from those of our DFT code (about 6% of Si's, and 10% of H's). ", "in_order": [{"state": "the surface before the step", "is": "a minimum", "lengths_Å": {"Si81–Br111": 2.21}, "bonded_neighbours_Å": {"Si81": "O85 1.61, O78 1.61, O57 1.61, Br111 2.21", "Br111": "Si81 2.21"}, "bader_charges_e": {"Si81": 3.14, "Br111": -0.7}, "gap_eV": {"r²SCAN+rVV10": 6.38, "HSE06-D3(BJ)": 7.19}, "band_edges_from_the_vacuum_eV": {"r²SCAN+rVV10": {"highest_filled": -7.97, "lowest_empty": -1.59}, "HSE06-D3(BJ)": {"highest_filled": -8.63, "lowest_empty": -1.44}}, "dipole_e_Å": -0.13}, {"state": "the arriving gas", "is": "a molecule of HCl", "lengths_Å": {"Cl112–H113": 1.28}, "stiff_vibrations_per_cm": [2979], "bonded_neighbours_Å": {"Cl112": "H113 1.28", "H113": "Cl112 1.28"}, "bader_charges_e": {"Cl112": -0.3, "H113": 0.3}, "homo_lumo_gap_eV": {"r²SCAN+rVV10": 7.79, "HSE06-D3(BJ)": 8.3}}, {"state": "the adsorbed complex", "is": "a minimum off the path, the lowest that was found with the gas whole, which may lie at another site", "energy_eV": -0.46, "lengths_Å": {"Cl112–H113": 1.34, "H113–O100": 1.63, "Cl112–H103": 2.39}, "stiff_vibrations_per_cm": [2200], "bonded_neighbours_Å": {"O100": "H104 0.97, Si76 1.65", "H103": "O99 0.97", "Cl112": "H113 1.34", "H113": "Cl112 1.34"}, "bader_charges_e": {"O100": -1.47, "H103": 0.65, "Cl112": -0.45, "H113": 0.43, "sum over the atoms from the gas": -0.01}, "gap_eV": {"r²SCAN+rVV10": 6.39, "HSE06-D3(BJ)": 7.22}, "dipole_e_Å": -0.21}, {"state": "the path's start", "is": "a minimum", "energy_eV": -0.24, "lengths_Å": {"Si81–Cl112": 4.19, "Br111–H113": 2.42, "Cl112–H113": 1.29, "Si81–Br111": 2.23}}, {"state": "the saddle", "is": "a saddle", "energy_eV": 1.52, "lengths_Å": {"Si81–Cl112": 2.43, "Br111–H113": 1.68, "Cl112–H113": 1.53, "Si81–Br111": 2.72}, "angles_deg": {"H113–Cl112–Si81": 78, "Br111–Si81–Cl112": 72, "Cl112–H113–Br111": 142, "Si81–Br111–H113": 68}, "imaginary_wavenumber_per_cm": 258, "bonded_neighbours_Å": {"Si81": "O85 1.60, O78 1.61, O57 1.63, Cl112 2.43, Br111 2.72", "Br111": "H113 1.68, Si81 2.72", "Cl112": "H113 1.53, Si81 2.43", "H113": "Cl112 1.53, Br111 1.68"}, "bader_charges_e": {"Si81": 3.05, "Br111": -0.43, "Cl112": -0.54, "H113": 0.35}, "gap_eV": {"r²SCAN+rVV10": 4.77, "HSE06-D3(BJ)": 5.56}, "dipole_e_Å": -0.01}, {"state": "the path's end", "is": "a minimum", "energy_eV": -0.36, "lengths_Å": {"Si81–Cl112": 2.03, "Br111–H113": 1.46, "Cl112–H113": 4.18, "Si81–Br111": 5.54}, "stiff_vibrations_per_cm": [2141], "bonded_neighbours_Å": {"Si81": "O85 1.61, O57 1.61, O78 1.61, Cl112 2.03", "Br111": "H113 1.46", "Cl112": "Si81 2.03", "H113": "Br111 1.46"}, "bader_charges_e": {"Si81": 3.18, "Br111": -0.29, "Cl112": -0.76, "H113": 0.28}, "gap_eV": {"r²SCAN+rVV10": 5.87, "HSE06-D3(BJ)": 6.66}, "dipole_e_Å": -0.27}, {"state": "the surface after the step", "is": "a minimum", "lengths_Å": {"Si81–Cl112": 2.04}, "bonded_neighbours_Å": {"Si81": "O85 1.61, O78 1.61, O57 1.61, Cl112 2.04", "Cl112": "Si81 2.04"}, "bader_charges_e": {"Si81": 3.18, "Cl112": -0.76}, "gap_eV": {"r²SCAN+rVV10": 6.65, "HSE06-D3(BJ)": 7.7}, "band_edges_from_the_vacuum_eV": {"r²SCAN+rVV10": {"highest_filled": -8.22, "lowest_empty": -1.57}, "HSE06-D3(BJ)": {"highest_filled": -9.12, "lowest_empty": -1.42}}, "dipole_e_Å": -0.12}, {"state": "the leaving gas", "is": "a molecule of HBr", "lengths_Å": {"Br111–H113": 1.42}, "stiff_vibrations_per_cm": [2646], "bonded_neighbours_Å": {"Br111": "H113 1.42", "H113": "Br111 1.42"}, "bader_charges_e": {"Br111": -0.12, "H113": 0.12}, "homo_lumo_gap_eV": {"r²SCAN+rVV10": 6.78, "HSE06-D3(BJ)": 7.31}}]}, "structures": {"about": "Positions in Å of the reacting groups and the atoms that hold them, with the vacuum along +z. The minima and saddles are r²SCAN+rVV10's. The slab is periodic in its plane, so two bonded atoms may be printed a cell apart.", "the path's start": "O57 5.32 11.14 11.65; O78 3.79 13.13 12.42; Si81 5.15 12.32 12.73; O85 6.40 13.31 12.84; Br111 4.95 11.37 14.74; Cl112 3.73 14.68 15.90; H113 4.09 13.47 15.61", "the saddle": "O57 5.38 11.13 11.88; O78 3.87 13.09 12.33; Si81 5.20 12.39 12.90; O85 6.47 13.36 12.89; Br111 6.15 10.78 14.88; Cl112 4.33 13.20 15.01; H113 5.15 11.99 15.46", "the path's end": "O57 5.33 11.12 11.70; O78 3.76 13.09 12.41; Si81 5.11 12.30 12.78; O85 6.36 13.32 12.84; Br111 6.67 8.56 16.56; Cl112 4.88 11.51 14.64; H113 7.68 8.54 15.51"}, "run_times": ["search for the step's paths with the learned potential PET-MAD and D3(BJ) (113 atoms): 1,767 s on 16 vCPUs (AMD EPYC).", "starts for a second search with the learned potential PET-MAD and D3(BJ) (113 atoms): 332 s on 8 vCPUs (AMD EPYC).", "searches for saddles and their ends with a learned potential, and not DFT (113 atoms): 86 s on one shared H100.", "single points on a second search's paths with the learned potential PET-MAD and D3(BJ) (113 atoms): 215 s on 4 vCPUs (AMD EPYC).", "search for the lowest product with the learned potential PET-MAD and D3(BJ) (113 atoms): 221 s on 16 vCPUs (Intel Xeon).", "first guesses at the step's saddles with the learned potential PET-MAD and D3(BJ) (113 atoms): 222 s on 16 vCPUs (Intel Xeon).", "relaxations with a learned potential, and not DFT (111 atoms): 14 s on one shared H100.", "checks of the proposed structures with the learned potential PET-MAD and D3(BJ) (113 atoms): 36 s on 8 vCPUs (Intel Xeon).", "single points of a molecule or a capped cluster in HSE06-D3(BJ), ωB97M-V, r²SCAN+rVV10, in a triple-zeta basis, in PySCF, 7 runs (2 to 10 atoms): 6 to 77 s each on 8 vCPUs (AMD EPYC, Intel Xeon).", "CCSD(T) of a molecule or a capped cluster in a triple-zeta basis, with MP2 in a quadruple-zeta one, in PySCF, 4 runs (2 to 8 atoms): 8 to 97 s each on 8 vCPUs (AMD EPYC, Intel Xeon).", "CCSD(T) of a molecule or a capped cluster in a triple-zeta basis, with MP2 in a quadruple-zeta one, in PySCF, 3 runs (10 atoms): 132 to 172 s each on 16 vCPUs (AMD EPYC)."]}